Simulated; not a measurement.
{"film": "Mo", "face": "Mo(321)", "precursor": "MoF6", "co_reactants": ["H2O"], "about": "A calculated cycle of thermal atomic layer deposition (ALD), in growth on one face of the film itself, so it says nothing of nucleation on another material. Its values are calculated, and use a measurement only where they say so. The precursor and the process may never have been tried, and volatility wasn't calculated. * marks an adsorbed species, (g) a gas and (s) a solid. Formulas show which atoms are joined, and no multiple bonds.", "caveat": "In rev-vdW-DF2's tests of this slab with Cl, CO and an adatom, a finer k-mesh than the energies' moved an energy of adsorption by up to 0.02 eV (0.9%), a wider cell (where the site was the same) by 0.010 eV (0.5%), and more held layers by 0.007 eV (0.4%), where the percentages are of those energies' mean size.", "series": ["Thermal ALD on Mo(321) with H2O, in which the metal's precursor changes", "Thermal ALD on Mo(321) from MoF6, in which the co-reactant changes", "Thermal ALD from MoF6 and H2O, in which the film or its face changes"], "conditions": "MoF6 at 10 Pa for 2 s, then H2O at 100 Pa for 10 s, each followed by 5 s in vacuum.", "method": {"slab": "The slab was cut from the crystal at rev-vdW-DF2's lattice (a = 3.149 Å), and is 8.2 Å thick, with its lowest 45% of atoms held. It has narrow (110) terraces, between close-packed steps.", "dft": "Plane-wave PAW DFT in our DFT code. Each adsorbed fragment and each step was calculated alone on a slab about 11 to 14 Å wide. Learned potentials proposed poses and paths, and rev-vdW-DF2 gave the structures and the adsorbates' harmonic vibrations. r²SCAN+rVV10, optB88-vdW and RPBE are single points on those. optB88-vdW is close kin to rev-vdW-DF2, so their agreement shows little. RPBE has no dispersion, and can leave a molecule unbound on those structures, which acts as a false barrier to its landing, so its kinetics means little for bulky precursors.", "network": "The steps were listed by rule: the loss of each ligand, the scissions of small fragments, chosen transfers of H and of ligands, and the ways to volatile products. A step outside that list may be faster. A metal complex or silane that any of our cycles doses is taken only in the pose in which it lands, even where a step makes it on the face. Some have a form that is lower by 0.2 to about 2 eV, so such a step can be far too slow.", "rates": "Harmonic transition-state theory, on the adsorbates' own modes less a saddle's lowest, with those under 50 cm⁻¹ raised to that, and ideal gases with their full entropy. There's no tunnelling, and equivalent paths count once. Diffusion and a molecule's landing in its adsorbed state are assumed to have no barrier. An atom joins or leaves a solid, with no barrier, as a bare adatom. On a flat face a lone one usually lies well above the solid, so the last ligand may leave more easily at a real step or island. A metal atom can also do so with one of the face's O, as at a kink, and in a further run with one halogen. Either can give etching, which may or may not be real. Where DFT's layers of a compound film's own elements, or of Al or Zn, gather into islands, atoms also pass straight between those and the solids, which can speed etching as well as growth, though a step's values are a lone adatom's. Other atoms first have to leave theirs.", "simulation": "Our own mean-field rate equations, with 15 sites a nm² and nothing fitted to measurements, ran from the clean face for up to 100 cycles. Residues can go on building up for thousands, so even a growth that isn't marked as still changing may later fall, or stop. By-products never return, one with a metal, Si or B but no C or H leaves no faster than its vapour pressure in that functional allows (where it isn't also a reactant, and the calculated solids and 100 Pa of O2 can make it up; RPBE's is often many powers of ten above the others', and can give false etching), and the face keeps its structure. In a cycle, residues stay on top and block the face, and a solid that their chemical potentials favour is only noted. The precursor was also run by itself, on the steps that all its cycles on this face share, and once more with its metal's carbides, nitrides, oxides and phosphides free to grow and one atomic layer of the film within reach. Any carbon of its own can also become graphite, with no barrier, in a third such run, and in no other. In those three its own O, and its N except on a nitride, are crowded as its other fragments are. No other solid has a surface of its own, so the model can miss the growth of an oxide that ends a real window. The cycles ended sooner only where they repeated exactly, or were very slow to integrate. Any others are marked as still changing if their deposit varied by over 5% plus 0.005 atoms a nm² in the last 30, unless they swing. A swing's mean can depend on the time steps. Bare foreign adatoms that are under 1e-20 a site name no solid, unless the face also holds islands of them, or bare carbon chains.", "crowding": "A fragment's binding weakens as in DFT's layers of it, or of one with the same two or more atoms other than H, and steeply beyond the densest, which a small cell can make too sharp for a large ligand. Any other, and NH3, is raised by the layer's spreading pressure times its van der Waals footprint, and if it's volatile by at most its binding. Any attraction in DFT's layers is left out, unless single atoms gather into islands. A gas with a calculated vapour pressure counts as volatile above 1e-4 Pa, a sharp switch that can itself start or stop the growth. Only this cycle's own layers lend their curves, so another cycle on this face may crowd the same fragment differently. A molecule that may lie on top of the layer takes almost no room, so one that evaporates slowly can pile up past a layer. A metal complex's saddle is raised as its reactants are, and any other by the mean of its two sides. There are no hydrogen bonds between unlike species, so NH3 and H2O are hindered too much. In 5678 of our rev-vdW-DF2 calculations of a fragment or a saddle in a layer of another, made after this rule was chosen, the mean rise was 0.52 eV, and 0.80 eV by this rule, whose mean error was 0.50 eV (77% of the rises' mean size). 40% of those layers were of O, CO, Cl or F, and 75% on pure metals. A full layer can jam, since a step's products need their whole size in it, which can give a false lack of growth. Growth can be very sensitive to those sizes: making one residue 7% smaller cut one cycle's a hundredfold, and giving fragments that differ only in H their own sizes, in place of one, moved some onsets by over 200 K, in several functionals alike. The model also assumes that H crowds only H, that bare metal atoms crowd only each other, that a co-reactant's own O, N, halogen, Si, B, Al or Zn species crowd only each other (but for O beside a halide or oxide precursor), and that all the rest crowd each other. In DFT's layers those groups do crowd each other. The assumption stands in for a real layer's defects and for reactions on top of it, so the groups' amounts can add up to more than a real face holds. One further run has a single group."}, "checks_against_measurements": ["This model missed our pass mark against published processes (70% of each outcome right, and temperatures within 50 K, better than guessing their median and 75% in order). So did an earlier version, whose cases guided its changes. It ran at its own doses, on flat faces, and is fitted to no case, but wasn't built blind to any. Growth counted, self-limited or not, at any temperature that the paper tried, unless one foreign solid stayed favoured. The figures are rev-vdW-DF2's. Its new cases are too few for a pass. Of 6 processes that grew the metal, it grew it in 3, but all of those are just old cases with one more dose. In 6 that grew an oxide or a nitride, it grew no metal, but nothing else either. For 7 precursors, its temperatures of decomposition were a mean 219 K from the published ones (42% of the absolute temperature; +162 K with its sign), or 120 K (23%; +40 K) if their carbon can become graphite, against 85 K for guessing their median. Many of the published ones are only upper bounds, and one is disputed. On the old cases, which are no test of the changes, it grew the metal in 19 of the 24 that did (RPBE in 4, and rev-vdW-DF2 in 2 if every adsorbate crowds every other), and wrongly in 3 of the 11 that didn't. It was off by 78 K (16%; +58 K) in 18 lowest reported temperatures of growth, against 47 K for guessing, and by 267 K (50%; +255 K) in 8 of decomposition, or 126 K (24%; +37 K) with graphite, against 86 K. Temperatures outside 50 to 650 °C count as those ends, and without graphite 9 of the 15 precursors didn't decompose below 650 °C. Most of the processes that grew the metal burn the ligands of Ru, Rh or Ir, and none confirms the model's growth from a chloride, or of a silicide or an aluminide.", "Against the tabulated enthalpies of 26 whole reactions of 12 precursors (halides, carbonyls and RuO₄), for each molecule of precursor, the mean absolute error was 1.57 eV (47% of the mean size) in rev-vdW-DF2, 1.59 (47%) in r²SCAN+rVV10, 1.94 (57%) in optB88-vdW and 1.76 (52%) in RPBE. Every one was too far uphill in every method, so the methods' spread doesn't show this error. VASP repeated three of them in all but RPBE, and was a further 0.05 to 0.36 eV uphill (2% to 13% of the error). In rev-vdW-DF2, 93 differences between them of over 0.3 eV (5.1 on average) were 15% off, and 95% had the right sign. So rev-vdW-DF2 missed our pass mark (0.5 eV and 15%). For 3 that burn two precursors' ligands, the mean absolute error was 5.53 eV (8.9% of the mean size) in rev-vdW-DF2, 4.46 (7.1%) in r²SCAN+rVV10, 5.67 (9.1%) in optB88-vdW and 4.88 (7.8%) in RPBE. So rev-vdW-DF2 missed our pass mark (the same).", "Against 15 barriers of small molecules on Ru, Rh, Ir and NiAl, derived from measurements (three are those of functionals that match molecular beams, one of them RPBE), the mean absolute error was 0.41 eV (46% of the mean size) in rev-vdW-DF2, 0.50 (55%) in r²SCAN+rVV10, 0.35 (39%) in optB88-vdW and 0.16 (18%) in RPBE. On average rev-vdW-DF2 put the 7 from the gas 0.56 eV (77%) too low, the 5 splittings on the surface 0.29 eV (31%) too low and the 3 recombinations 0.28 eV (22%) too high. In rev-vdW-DF2, 29 differences between them of over 0.2 eV (0.87 on average) were 58% off, and 86% had the right sign. So rev-vdW-DF2 missed our pass mark (0.2 eV and 25%, with differences under 50% off and 85% right in sign). RPBE met it. Trends between faces are barely tested. No measured case had a halogen, a precursor or a large ligand, or was on Mo or a silicide.", "Against 9 binding energies of H, O and small molecules on Ru, Rh and Ir, derived from measurements, the mean absolute error was 0.33 eV (29% of the mean size) in rev-vdW-DF2, 0.49 (43%) in r²SCAN+rVV10, 0.33 (29%) in optB88-vdW and 0.29 (25%) in RPBE. In rev-vdW-DF2, all of them were too strong. RPBE's error is mostly that of NH₃ and two alkanes, which it binds too weakly or not at all. In rev-vdW-DF2, 7 differences between them of over 0.2 eV (0.61 on average) were 25% off, and 100% had the right sign. So rev-vdW-DF2 missed our pass mark (0.2 eV and 25%, with differences under 50% off and 85% right in sign). Trends between faces are barely tested. No measured case had a halogen, a precursor or a large ligand, or was on Mo or a compound."], "this_network": {"fragments": 24, "steps": {"with a saddle": 24, "with no saddle on their lowest proposed path": 6, "with an estimated top": 1, "dropped, since a fragment of theirs falls apart by itself": 1}, "layers": 4}, "how_steps_are_given": "Each functional's list is the reaction energy and the barrier (electronic, in eV), and log10 of the rate constant per second at 200, 300 and 400 °C. All are for the bare face, and count from reactants that lie apart, so crowding changes them. A rate is the constant times each reactant's coverage, and a landing's is for one site at its dose's pressure. The bonds and the prefactor are rev-vdW-DF2's, and the prefactor goes with the electronic barrier at 300 °C. The lists of fastest steps rank only scissions, chosen transfers and desorption, and not additions or most other reverse steps, which may be faster.", "cycle": {"simulation": "rev-vdW-DF2's at 400 °C", "outcome": "no growth of Mo, with solid MoO2 favoured", "route": "A closed route for one unit of film, which doesn't run at any useful rate. It's pieced together from the commonest steps in any of that simulation's cycles, with a preference for taking up a co-reactant and for ordinary by-products.", "net": {"reaction": "MoF6(g) + 3 H2O(g) → Mo(s) + 3/2 O2(g) + 6 HF(g)", "electronic energy, and free energy at 200, 300 and 400 °C with each gas at 1 bar, in eV": {"rev-vdW-DF2": [8.71, 6.2, 5.72, 5.24], "r²SCAN+rVV10": [8.99, 6.48, 6.0, 5.52], "optB88-vdW": [9.03, 6.52, 6.04, 5.55], "RPBE": [8.22, 5.71, 5.23, 4.74]}, "agreement": "The functionals agree on the sign at 300 °C, where they differ by up to 0.81 eV, or 14% of its mean size.", "by_other_methods": {"about": "Enthalpy at 298 K, partly from measurement. The gases and the solid's free atoms are in each method, in Gaussians, with rev-vdW-DF2's vibrations. The atoms condense by their elements' measured enthalpies of sublimation (CRC Handbook, 2000), and a compound forms from its elements in rev-vdW-DF2. It has no spin–orbit coupling, whose lowering of a heavy atom would put deposition further downhill. No rate or simulation uses it. Against the tabulated enthalpies of 12 reductions of gaseous halides and oxides by H₂, the mean absolute error was 0.46 eV (20% of the mean size) in ωB97M-V, 0.55 (23%) in ωB97M(2) and 0.35 (15%) in CCSD(T). So ωB97M-V missed our pass mark (0.5 eV and 15%). On the 26 reactions by which the slabs' methods were checked, the mean absolute error was 0.72 eV (21% of the mean size) in ωB97M-V, 0.85 (25%) in ωB97M(2) and 0.32 (9.4%) in CCSD(T). On the 3 that burn ligands, the mean absolute error was 1.68 eV (2.7% of the mean size) in ωB97M-V, 1.68 (2.7%) in ωB97M(2) and 0.32 (2.1%) in CCSD(T) (on the 1 that gave a value). No scored case had Rh or Ir.", "enthalpy_at_25_°C_eV": {"CCSD(T)": 6.49, "ωB97M-V": 6.82, "ωB97M(2)": 7.16}}}, "doses": [{"dose": "MoF6", "sum": "MoF6(g) → Mo(s) + 6 F*", "steps": [{"step": "MoF6(g) → MoF4* + 2 F*", "note": "No minimum was found for MoF6*, whose pieces stand for it.", "rev-vdW-DF2": [-7.3, 0.0, 3.7, 3.7, 3.7], "r²SCAN+rVV10": [-8.26, 0.0, 3.7, 3.7, 3.7], "optB88-vdW": [-7.39, 0.0, 3.7, 3.7, 3.7], "RPBE": [-5.86, 0.0, 3.7, 3.7, 3.7]}, {"step": "MoF4* → MoF3* + F*", "rev-vdW-DF2": [-0.69, 0.13, 11.6, 11.9, 12.1], "r²SCAN+rVV10": [-0.74, 0.17, 11.2, 11.5, 11.8], "optB88-vdW": [-0.68, 0.14, 11.6, 11.9, 12.0], "RPBE": [-0.84, 0.04, 12.7, 12.7, 12.8], "bonds_at_the_saddle": "Mo–F 2.57 Å", "log10_prefactor": 13.1}, {"step": "MoF3* → MoF2* + F*", "rev-vdW-DF2": [-0.69, 0.1, 12.1, 12.3, 12.5], "r²SCAN+rVV10": [-0.73, 0.13, 11.8, 12.1, 12.2], "optB88-vdW": [-0.69, 0.1, 12.2, 12.4, 12.5], "RPBE": [-0.75, 0.01, 13.0, 13.1, 13.1], "bonds_at_the_saddle": "Mo–F 2.86 Å", "log10_prefactor": 13.2}, {"step": "MoF2* → MoF* + F*", "rev-vdW-DF2": [-0.66, 0.02, 12.5, 12.6, 12.6], "r²SCAN+rVV10": [-0.66, 0.0, 12.9, 12.9, 12.9], "optB88-vdW": [-0.65, 0.03, 12.5, 12.5, 12.5], "RPBE": [-0.87, 0.0, 13.0, 13.1, 13.1], "bonds_at_the_saddle": "Mo–F 2.54 Å", "log10_prefactor": 12.7}, {"step": "MoF* → Mo* + F*", "rev-vdW-DF2": [-0.21, 0.36, 8.7, 9.4, 9.8], "r²SCAN+rVV10": [-0.3, 0.3, 9.4, 9.9, 10.3], "optB88-vdW": [-0.21, 0.36, 8.7, 9.4, 9.9], "RPBE": [-0.1, 0.44, 7.8, 8.6, 9.2], "bonds_at_the_saddle": "Mo–F 2.64 Å", "log10_prefactor": 12.5}, {"step": "Mo* → Mo(s)", "reaction_energy_eV": {"rev-vdW-DF2": -0.52, "r²SCAN+rVV10": -0.58, "optB88-vdW": -0.5, "RPBE": -0.5}}]}, {"dose": "H2O", "sum": "3 H2O(g) + 6 F* → 3/2 O2(g) + 6 HF(g)", "steps": [{"step": "H2O(g) → H2O*", "times": "3", "rev-vdW-DF2": [-0.85, 0.0, 5.3, 5.2, 5.2], "r²SCAN+rVV10": [-0.98, 0.0, 5.3, 5.2, 5.2], "optB88-vdW": [-0.85, 0.0, 5.3, 5.2, 5.2], "RPBE": [-0.47, 0.0, 5.3, 5.2, 5.2]}, {"step": "H2O* + F* → HF* + OH*", "times": "3", "rev-vdW-DF2": [0.41, 0.62, 6.3, 7.3, 8.0], "r²SCAN+rVV10": [0.46, 0.65, 5.9, 7.0, 7.7], "optB88-vdW": [0.43, 0.63, 6.2, 7.2, 7.9], "RPBE": [0.42, 0.64, 6.0, 7.0, 7.8], "bonds_at_the_saddle": "O–H 1.30 Å, H–F 1.09 Å", "log10_prefactor": 12.7}, {"step": "OH* → H* + O*", "times": "3", "rev-vdW-DF2": [-0.78, 0.82, 5.7, 7.0, 7.9], "r²SCAN+rVV10": [-0.85, 0.89, 4.9, 6.3, 7.3], "optB88-vdW": [-0.78, 0.89, 5.0, 6.4, 7.3], "RPBE": [-0.66, 1.02, 3.6, 5.2, 6.3], "bonds_at_the_saddle": "O–H 1.29 Å", "log10_prefactor": 14.1}, {"step": "F* + H* → HF*", "times": "3", "rev-vdW-DF2": [2.13, 2.24, -9.4, -5.3, -2.5], "r²SCAN+rVV10": [2.36, 2.49, -12.1, -7.6, -4.4], "optB88-vdW": [2.2, 2.32, -10.3, -6.1, -3.1], "RPBE": [2.09, 2.26, -9.7, -5.6, -2.7], "bonds_at_the_saddle": "F–H 1.19 Å", "log10_prefactor": 14.3}, {"step": "HF* → HF(g)", "times": "6", "rev-vdW-DF2": [0.55, 0.55, 8.8, 9.8, 10.5], "r²SCAN+rVV10": [0.67, 0.67, 7.6, 8.8, 9.6], "optB88-vdW": [0.55, 0.55, 8.8, 9.8, 10.5], "RPBE": [0.27, 0.27, 11.8, 12.3, 12.6], "log10_prefactor": 14.7}, {"step": "2 O* → O2*, with no saddle by assumption", "times": "3/2", "note": "Many starts of O2* fell apart as they relaxed on the learned potential PET-MAD, so the simulation lets it split and rejoin with no saddle, beside any path that has one. DFT didn't test that.", "reaction_energy_eV": {"rev-vdW-DF2": 4.68, "r²SCAN+rVV10": 4.94, "optB88-vdW": 4.68, "RPBE": 4.44}}, {"step": "O2* → O2(g)", "times": "3/2", "rev-vdW-DF2": [3.82, 3.82, -23.7, -16.7, -11.8], "r²SCAN+rVV10": [3.92, 3.92, -24.7, -17.6, -12.6], "optB88-vdW": [3.86, 3.86, -24.1, -17.1, -12.1], "RPBE": [3.13, 3.13, -16.4, -10.7, -6.7], "log10_prefactor": 16.9}]}]}, "competing_reactions": {"fastest_steps_of_each_reactant_and_ligand": {"H2O*": [{"step": "H2O* + O* → 2 OH*", "note": "Its lowest proposed path had no saddle. Any further barrier is the height of a pose on that path over the lowest one.", "rev-vdW-DF2": [-0.94, 0.0, 12.7, 12.5, 12.3], "r²SCAN+rVV10": [-1.05, 0.0, 12.7, 12.5, 12.3], "optB88-vdW": [-0.99, 0.0, 12.7, 12.5, 12.3], "RPBE": [-1.0, 0.22, 9.8, 10.1, 10.3], "log10_prefactor": 12.5}, {"step": "H2O* → OH* + H*", "rev-vdW-DF2": [-1.72, 0.36, 10.4, 10.7, 11.0], "r²SCAN+rVV10": [-1.91, 0.39, 10.0, 10.4, 10.7], "optB88-vdW": [-1.76, 0.38, 10.2, 10.5, 10.8], "RPBE": [-1.67, 0.54, 8.5, 9.2, 9.7], "bonds_at_the_saddle": "O–H 1.29 Å", "log10_prefactor": 13.9}, {"step": "H2O* → H2O(g)", "rev-vdW-DF2": [0.85, 0.85, 6.8, 8.2, 9.1], "r²SCAN+rVV10": [0.98, 0.98, 5.4, 7.1, 8.2], "optB88-vdW": [0.85, 0.85, 6.8, 8.2, 9.2], "RPBE": [0.47, 0.47, 10.8, 11.5, 12.0], "log10_prefactor": 15.7}]}, "the_precursor_alone": {"about": "One dose and purge of the precursor on the clean face at 400 °C, in rev-vdW-DF2's simulation.", "gases_given_off_less_taken_up_per_nm2": {"MoF6(g)": -6.3, "MoF5(g)": 4.3, "MoF4(g)": 0.008}, "left_on_each_nm2": {"F*": 16}, "doubt": "For its gases to leave at 400 °C, the model's crowding has to weaken their binding: MoF5's by at least 2.1 eV. On a real face they may stay, or react in another way.", "one_of_its_routes": "MoF6(g) → MoF5(g) + F*", "steps": [{"step": "MoF6(g) → MoF4* + 2 F*", "values": "as above"}, {"step": "MoF4* + F* → MoF5*, with no saddle by assumption", "note": "Many starts of MoF5* fell apart as they relaxed on the learned potential PET-MAD, so the simulation lets it split and rejoin with no saddle, beside any path that has one. DFT didn't test that.", "reaction_energy_eV": {"rev-vdW-DF2": 1.45, "r²SCAN+rVV10": 1.57, "optB88-vdW": 1.43, "RPBE": 1.4}}, {"step": "MoF5* → MoF5(g)", "rev-vdW-DF2": [4.74, 4.74, -31.0, -22.4, -16.4], "r²SCAN+rVV10": [5.25, 5.25, -36.4, -26.8, -20.2], "optB88-vdW": [4.81, 4.81, -31.7, -23.0, -16.8], "RPBE": [3.26, 3.26, -15.2, -9.3, -5.2], "log10_prefactor": 19.3}]}, "by_thermodynamics": {"about": "Each reactant's most favourable overall reaction by itself or with the film, whatever its rate, among the calculated solids and this network's gases, by rev-vdW-DF2's free energy at 300 °C.", "MoF6": "none", "H2O": {"reaction": "1/2 Mo(s) + H2O(g) → 1/2 MoO2(s) + H2(g)", "electronic energy, and free energy at 200, 300 and 400 °C with each gas at 1 bar, in eV": {"rev-vdW-DF2": [-0.71, -0.67, -0.63, -0.59], "r²SCAN+rVV10": [-0.76, -0.72, -0.67, -0.63], "optB88-vdW": [-0.9, -0.86, -0.81, -0.77], "RPBE": [-0.23, -0.19, -0.15, -0.11]}, "agreement": "The functionals agree on the sign at 300 °C, where they differ by up to 0.66 eV, or 117% of its mean size."}}, "decomposition_in_the_gas": {"method": "Single points in Gaussian bases in our DFT code, on PBE0-D3(BJ) structures, for the single steps that a search with the learned potential OrbMol-v2 found likeliest. Saddles have transition-state theory's rates, and bonds that break without one a ceiling, from rejoining at every collision. The rates are for 10 Pa of the vapour in 100 Pa of N2, and are forward ones alone, so less is lost where the products rejoin. Surfaces, chains and routes of several steps aren't counted, and can be far faster. Against 5 measured rates of silanes' and aluminium alkyls' eliminations at high pressure, the rates were off by a mean factor of 18.1 in ωB97M-V, 19.8 in PBE0-D3(BJ) and 86.0 in r²SCAN-D4. As free-energy barriers, in ωB97M-V, 8 differences between them of over 0.2 eV (0.68 on average) were 29% off, and 100% had the right sign. So ωB97M-V missed our pass mark (tenfold, with differences under 50% off and 85% right in sign). No transition metal's rate was checked, nor the slowing at low pressure. These rates aren't in the simulation.", "MoF6": {"fastest_at_400_°C": "MoF6 → MoF5 + F", "log10 of a ceiling on the calculated channels' forward rate per second at 200, 300 and 400 °C": {"ωB97M-V": [-19.4, -12.8, -8.2], "PBE0-D3(BJ)": [-20.0, -13.2, -8.6], "r²SCAN-D4": [-26.0, -18.2, -12.8], "ωB97M(2)": [-21.4, -14.5, -9.6], "CCSD(T)": [-19.9, -13.2, -8.6]}}, "H2O": {"fastest_at_400_°C": "H2O → OH + H", "log10 of a ceiling on the calculated channels' forward rate per second at 200, 300 and 400 °C": {"ωB97M-V": [-45.4, -36.0, -29.4], "PBE0-D3(BJ)": [-44.1, -35.0, -28.5], "r²SCAN-D4": [-44.1, -34.9, -28.5], "ωB97M(2)": [-45.7, -36.3, -29.6], "CCSD(T)": [-45.7, -36.3, -29.6]}}}}, "simulated_growth": {"about": "Simulated every 25 °C. Growth is the metal's atoms a nm² in the last cycle, and counts from 0.15. It's unlimited, as in chemical vapour deposition, if it's over 30 or if a dose of the precursor by itself still deposits over a quarter as much after 200 to 1,900 s of it, on the shared steps, which lack any traps or routes that this cycle's add. That deposit may then still be changing, by tenfold or more. What one reactant deposits otherwise is named at about that share, and etching is a net loss of the metal. Such rates assume an endless supply of gas. Self-limited growth needn't be saturated, since the cycle may clear the residues that stop a reactant by itself. A window is where growth is self-limited, the metal's share of the deposit is within 9 at.% of the film's, the precursor doesn't go on depositing with its residues, and no foreign solid is named. One is named only if it's favoured at the end of every dose (in unlimited growth, of the precursor's), among the elements and the incomplete set of compounds, nearly all binary, that were calculated. The face also has to hold over one atom a nm² of each of its foreign elements, even if only in whole ligands, so a solid may be favoured within a window too. Of several, the one that gains most for each of its atoms is named, though another may be more stable. Where the cycles swing, and no solid passes that test in all of them, one that passes it in over half of them is named. All four functionals put every checked deposition from a halide, a carbonyl or RuO4 too far uphill, by about half of its enthalpy's mean size, so a lack of growth, or etching, may be false even where they agree.", "doubt": "In the model all sites are alike, and each fragment and top has the best place that was found, so on this face every site can act as the step's edge, and the terraces have no paths of their own. At 225 °C in RPBE the cycles don't settle, but swing, and their mean is given. Such swings need the model's uniform layer, and may not be real. Up to 400 °C the film is etched as MoF5 in only some functionals (250 to 375 °C in RPBE), so that may be their error. Up to 400 °C the film is etched as MoF4 in only some functionals (400 °C in RPBE), so that may be their error. Near or below the simulated amounts of O*, DFT's layers rebuild the face or react, so their saturation is unsure, and a real face may go on reacting.", "rev-vdW-DF2": {"outcomes": {"50 to 650 °C": "no growth of Mo, with solid MoO2 favoured"}, "°C": [100, 150, 200, 250, 300, 350, 400], "Mo in a cycle": [0, 0, 0, 0, 0, 0, 0], "Mo from the precursor alone": [0, 0, 0, 0, 0, 0, 0], "at_400_°C_where_the_cycles_give_no_growth": {"left_on_each_nm2": {"O*": 22}}}, "r²SCAN+rVV10": {"outcomes": {"50 to 100 °C": "no growth of Mo, with solid MoF3 favoured", "125 to 650 °C": "no growth of Mo, with solid MoO2 favoured"}, "°C": [100, 150, 200, 250, 300, 350, 400], "Mo in a cycle": [0, 0, 0, 0, 0, 0, 0], "Mo from the precursor alone": [0, 0, 0, 0, 0, 0, 0], "at_400_°C_where_the_cycles_give_no_growth": {"left_on_each_nm2": {"O*": 22}}}, "optB88-vdW": {"outcomes": {"50 to 650 °C": "no growth of Mo, with solid MoO2 favoured"}, "°C": [100, 150, 200, 250, 300, 350, 400], "Mo in a cycle": [0, 0, 0, 0, 0, 0, 0], "Mo from the precursor alone": [0, 0, 0, 0, 0, 0, 0], "at_400_°C_where_the_cycles_give_no_growth": {"left_on_each_nm2": {"O*": 22}}}, "RPBE": {"outcomes": {"50 to 125 °C": "no growth of Mo, with solid MoF3 favoured", "150 to 175 °C": "no growth of Mo, with solid MoO2 favoured", "200 °C": "no growth of Mo", "225 to 650 °C": "etching"}, "°C": [100, 150, 200, 250, 300, 350, 400], "Mo in a cycle": [0, 0, -0.062, -0.51, -1.1, -27, -48000], "Mo from the precursor alone": [0, 0, 0, -0.02, -1.0, -26, -48000], "where_the_layer_swings_from_cycle_to_cycle_so_that_the_last_ones'_mean_is_given": "225 °C", "at_200_°C_where_the_cycles_give_no_growth": {"left_on_each_nm2": {"F*": 12, "O*": 0.71, "H*": 0.067}}}, "rev-vdW-DF2, if every adsorbate crowds every other": {"50 to 650 °C": "no growth of Mo, with solid MoO2 favoured"}, "rev-vdW-DF2, if a metal atom can join or leave the film with one halogen, as at a kink": {"50 to 650 °C": "no growth of Mo, with solid MoO2 favoured"}}, "one_simulated_cycle": {"about": "Cycle 100 of rev-vdW-DF2's simulation at 400 °C, on each nm². Only the largest amounts are given.", "doses": [{"dose": "MoF6", "gases_given_off_less_taken_up": {}, "left_after_its_purge": {"O*": 22}}, {"dose": "H2O", "gases_given_off_less_taken_up": {}, "left_after_its_purge": {"O*": 22}}]}, "simulated_window_up_to_400_°C": {"rev-vdW-DF2": "none", "r²SCAN+rVV10": "none", "optB88-vdW": "none", "RPBE": "none", "agreement": "No functional has one.", "rev-vdW-DF2, if every adsorbate crowds every other": "none", "rev-vdW-DF2, if a metal atom can join or leave the film with one halogen, as at a kink": "none"}}